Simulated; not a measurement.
{"formula": "BaPd2In5", "space_group": "Immm", "property": "plasma frequency and Fermi velocity", "method": {"name": "r²SCAN", "program": "The DFT code and BoltzTraP2 26.3.1", "known_error": "In our tests on 28 metals, its plasma frequencies missed the measured ones by 13% in the median and were mostly too high, most of all in the magnets Fe and FeSn, at 1.7 and 2.6 times the measured."}, "notes": ["BoltzTraP2 interpolated the bands from 537 irreducible k-points. The sums over the Fermi surface are at 300 K, without spin–orbit coupling. The plasma frequency is Drude's, unscreened. All electrons are taken to have one mean free path λ, which isn't calculated. Correlations that make electrons heavier are left out."], "values": {"plasma_frequency_eV": 4.53, "rms_fermi_velocity_1e5_m_per_s": 8.09, "resistivity_times_mean_free_path_1e-16_ohm_m2": 20.8, "lowest_plasma_frequency_eV": 3.86, "highest_plasma_frequency_eV": 5.14, "resistivity_times_mean_free_path_along_best_axis_1e-16_ohm_m2": 16.5, "resistivity_times_mean_free_path_along_worst_axis_1e-16_ohm_m2": 26.4}, "structure": {"cell": {"a": 4.484, "b": 7.948, "c": 10.982}, "sites": [["Ba", "2a", 0, 0, 0], ["Pd", "4j", 0.5, 0, 0.2626], ["In", "2d", 0.5, 0, 0.5], ["In", "8l", 0, 0.1933, 0.3449]], "relaxed_in": "r²SCAN", "starting_structure": "a calculated one from the Alexandria database"}, "ground_state": {"method": "r²SCAN", "program": "dft", "energy_above_hull_meV_per_atom": 0, "magnetic_order": "none"}, "notes_on_the_results": {"notes": ["The plasma frequency is 5.14 eV along a, 4.48 along c and 3.86 along b, with a root mean square of 4.53. On their own k-mesh, these sums have 0.29 states per eV and atom at the Fermi level.", "The resistivity times λ is 16.5 × 10⁻¹⁶ Ω m² along a, 21.7 along c and 26.4 along b, with a harmonic mean of 20.8."]}, "run_times": {"this_property": ["r²SCAN single point with band energies (8 atoms, 288 k-points, bands at 78 k-points): 26 s on 4 vCPUs (AMD EPYC).", "r²SCAN single point with band energies, 4 runs (8 atoms, 288 k-points): from 12 s (bands at 188 k-points) to 23 s (bands at 320 k-points) on 16 vCPUs (AMD EPYC), summing to 78 s.", "BoltzTraP2, band interpolation and Boltzmann transport, 3 runs (8 atoms): from 6 s (4 bands, 78 irreducible k-points) to 10 s (6 bands, 537 irreducible k-points) on 4 vCPUs (AMD EPYC), summing to 23 s.", "Together these used 24 vCPU-minutes."]}}